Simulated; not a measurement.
{"formula": "Sn2Sb2Te4S", "space_group": "P-3m1", "property": "spin–orbit splittings at the band edges", "method": {"name": "r²SCAN with spin–orbit coupling", "program": "dft", "known_error": "In our tests on 11 semiconductors with no atom heavier than tellurium, r²SCAN's split-off energies were typically 5% under the measured ones (in Carrier and Wei, arXiv:cond-mat/0403409), while its gaps are usually too narrow, and its spin splittings have had only one test against measurement (Sakano et al., arXiv:1205.3005)."}, "notes": ["The bands, and so the gap, were made self-consistent with spin–orbit coupling, with no atom moved.", "The remaining notes are on the crystal's structure and ground state.", "Without spin–orbit coupling, a narrow gap in r²SCAN+rVV10 of a compound of Sb, Te, Hg or Tl can be too wide as well as too narrow.", "With spin–orbit coupling a gap in r²SCAN+rVV10 is usually too narrow, so it needn't be nearer the real one than the gap without."], "structure": {"cell": {"a": 4.288, "c": 17.281}, "sites": [["Sn", "2d", "1/3", "2/3", 0.0904], ["Sb", "2c", 0, 0, 0.3161], ["Te", "2d", "1/3", "2/3", 0.4135], ["Te", "2d", "1/3", "2/3", 0.7998], ["S", "1a", 0, 0, 0]], "relaxed_in": "r²SCAN+rVV10", "starting_structure": "a calculated one, made by putting other elements into a structure from the Materials Project or the Crystallography Open Database and relaxing it with the learned potential PET-OMat"}, "values": {"r²SCAN_gap_without_the_coupling_eV": 0.23, "r²SCAN_gap_with_the_coupling_eV": 0.0}, "ground_state": {"method": "r²SCAN+rVV10", "program": "dft", "energy_above_hull_meV_per_atom": 29, "magnetic_order": "none"}, "notes_on_the_results": {"notes": ["With the coupling any gap is under 0.05 eV in this functional, so there are no band edges to tell of.", "HSE06 with the coupling keeps a gap, of 0.08 eV."]}, "run_times": {"this_property": ["r²SCAN single point, 2 runs (9 atoms): 12 s (36 k-points) and 13 s (225 k-points) on 4 vCPUs (AMD EPYC).", "r²SCAN single point with band energies (9 atoms, 98 k-points, bands at 95 k-points): 10 s on 16 vCPUs (AMD EPYC).", "r²SCAN single point with band energies, 2 runs (9 atoms, 98 k-points): 8 s (bands at 4 k-points) and 15 s (bands at 42 k-points) on 4 vCPUs (AMD EPYC).", "r²SCAN+SOC single point with band energies (9 atoms, 98 k-points, with a search for the band edges over many further k-points): 12 s on 16 vCPUs (AMD EPYC).", "Together these used 9.1 vCPU-minutes."]}}